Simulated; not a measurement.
{"formula": "RbPbPmCl6", "space_group": "P-31c", "property": "refractive index and optical absorption", "method": {"name": "r²SCAN+rVV10 by independent particles, moved to HSE06's gap, without excitons, local fields, phonons or spin–orbit coupling", "program": "our DFT code", "known_error": "We have no test with 4f electrons held in the core, and in our tests on 54 other crystals with direct gaps over 1.2 eV, it missed the refractive index measured below the gap by 3% on average."}, "notes": ["The onsets share the error of HSE06's gap. In our tests on ten halides of Tl or Pb, HSE06 without spin–orbit coupling missed the measured gap by 0.3 eV on average, either way.", "Coordinates of k are in the reciprocal axes of the conventional cell.", "The remaining notes are on the crystal's structure and ground state.", "Pm is calculated as trivalent, with its 4f electrons held in the core, so their moment and levels are left out. Its PAW file is pslibrary's, regenerated with an added f projector that was set by agreement with VASP.", "The gap in r²SCAN+rVV10 is usually too narrow, but the 4f levels that are left out, above all Pr's and Tb's, can really lie inside a wide gap, and make the real one narrower still."], "values": {"refractive_index_at_long_wavelengths": 1.75, "electronic_permittivity": 3.05, "refractive_index_at_589_nm": 1.78, "refractive_index_at_589_nm_by_polarisation": {"across c": 1.8, "along c": 1.75}, "birefringence_at_long_wavelengths": 0.045, "birefringence_at_589_nm": 0.051, "abbe_number": 29, "onset_of_direct_absorption_at_1_per_μm_eV": 5.7, "onset_above_band_gap_eV": 0.04, "onset_of_direct_absorption_at_10_per_μm_eV": 5.7, "direct_absorption_at_589_nm_per_μm": 0, "efficiency_of_an_ideal_solar_cell_0.5_μm_thick_by_direct_absorption_percent": 0.0}, "structure": {"cell": {"a": 7.394, "c": 13.097}, "sites": [["Rb", "2b", 0, 0, 0], ["Pb", "2c", "1/3", "2/3", 0.25], ["Pm", "2d", "2/3", "1/3", 0.25], ["Cl", "12i", 0.0165, 0.3801, 0.6315]], "relaxed_in": "r²SCAN+rVV10", "starting_structure": "a calculated one from the Alexandria database"}, "ground_state": {"method": "r²SCAN+rVV10", "program": "our DFT code", "energy_above_hull_meV_per_atom": 75, "magnetic_order_without_4f_moments": "none"}, "notes_on_the_results": {"notes": ["Every transition is moved up by 0.66 eV, which makes the least direct gap 5.70 eV, as in HSE06. The band gap in HSE06 is 5.66 eV, and without phonons nothing is absorbed between the two.", "The transition across r²SCAN+rVV10's least direct gap, at a point near k = (0.29, 0.26, 0.32), is allowed: its Kane energy 2|p|²/m is 1.21 eV, as a mean over polarisations (1.8 across c and 0.13 along c). Several states lie at each end, and the Kane energy is summed over those at one end. Another strong transition lies only 0.06 eV higher, and isn't counted.", "Up to 13 eV, the mean ε₂, smoothed by 0.1 eV, has peaks of 5.4 at 5.9 eV, 6.2 at 7.2 eV, 3.9 at 9.1 eV and 2.7 at 12.7 eV.", "With Pb, spin–orbit coupling could lower the edge by anything from almost nothing to about 1.2 eV, and no value from this spectrum is corrected for that. The 4f electrons of Pm are held in the core, so every transition from or to them is missing, and the real crystal can absorb light below these onsets."]}, "run_times": {"this_property": ["Our DFT code, HSE06 single point with band energies (18 atoms, 12 k-points, bands at 5 k-points): 4.3 min on 16 vCPUs (Intel Xeon).", "Our DFT code, r²SCAN+rVV10 single point with independent-particle optics (18 atoms, 48 k-points, 192 bands, k·p interpolation between the k-points): 1.9 min on 4 vCPUs (Intel Xeon).", "Our DFT code, r²SCAN+rVV10 single point with independent-particle optics (18 atoms, 48 k-points, 1 k-point for the optics, 67 empty bands): 69 s on 4 vCPUs (Intel Xeon).", "Together these used 81 vCPU-minutes."]}}